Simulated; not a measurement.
{"defect": "interstitial H", "place": "0.1 Å into the amorphous SiO₂ from interface 1, GaN(1-100) under SiO₂", "stack": "SiO₂ on GaN(1-100)", "series": ["interstitial H in a stack of SiO₂ on GaN(1-100), by its depth at interface 1, GaN(1-100) under SiO₂"], "model": "The clean cell has 269 atoms and is 12.7 × 10.4 Å in the plane. It repeats 13 Å of GaN and 12 Å of amorphous SiO₂, with no vacuum. In the plane the GaN has r²SCAN's lattice constant (a = 3.184 Å). The film is one small, fully bonded network of about 2.2 g/cm³, which stands in for the glass. Each face has seven Ga–O and seven N–Si bonds to the film. The cell is one of 48 networks that were annealed by switching bonds under a model of springs, with four H atoms on chosen sorts of site. The learned potential PET-MAD relaxed the lowest, and r²SCAN chose among eight for a low energy, a clean gap, a small field in the channel and a usual density. The cell was aged until 47 anneals and pushes with PET-MAD proposed nothing that r²SCAN put 0.01 eV lower. r²SCAN then relaxed its atoms and its period. A real interface has many local structures, and this is only one.", "method": "Plane-wave PAW DFT in our DFT code, with waves that fade out about a cutoff of 510 eV and end at 561, the one k-point (¼, ¼, ¼) and 0.01 eV of Gaussian smearing. The meta-GGA r²SCAN and the screened hybrid HSE06 each relaxed all the atoms, at a fixed lattice. The learned potential PET-MAD, which knows no charge, relaxed 74 starts near this site and proposed 19 forms. Rough neutral single points, and then the relaxed states' orbitals, suggested which charges could be stable with the Fermi level between about -0.9 and 4.8 eV on HSE06's scale below. No charge past ±4 was tried, nor past ±2 in a cell that differs from the clean one only by an O atom or an added H. r²SCAN relaxed the likeliest forms, and some that were built by rule, with the charge +2, +1, 0 or −1. In each charge that it held, it also relaxed any new form among the lowest two that another learned potential found from those forms and 32 or more distortions. That search had two rounds, whose starts and forms are counted together, repeats included. The second had more and other distortions, and handed up to twice as many forms to r²SCAN. HSE06 relaxed the lowest of them and further starts, with the charge +1, 0 or −1. Each charge's lowest state was then solved again, in every functional, with a free spin and a search for lower electronic states. A charge counts only if it stays at the defect. Its periodic images are removed by this study's own solution of Komsa and Pasquarello's model, with a Gaussian charge and a fitted dipole between layers of calculated permittivity, lined up at the far atoms. As a check, HSE06 relaxed each state again in a cell of twice the area, without that search. A layer's band edges are calculated apart, in the same functional on a k-mesh, and lined up by the potential at its inner atoms. They are the bulk material's, and lack a thin layer's confinement, though a monolayer's are those of the lone sheet. A crystal's have r²SCAN's shift from spin–orbit coupling, which nothing else has, and a glass's lie in the tails of its bands. No energy has vibrations or temperature.", "known_errors": "Against 10 measured levels of dangling bonds at Si and SiC under SiO₂, HSE06 was 0.58 eV off on average (28% of the gap). That failed our check, as it did no better between like cases than predicting no change. On Si its +1/0 levels were on average 0.31 eV too low (28%), and its 0/−1 levels 0.13 eV too high (12%). On SiC those of a C adatom over a second-layer C, which may not be the measured centre, were 2.01 eV too high (62%). On the hollow site, which was tried afterwards, its +1/0 level was 0.43 eV too low (13%), and its 0/−1 level 0.92 eV too high (28%). Against 46 measured levels of main-group defects in bulk crystals, placed in the middle of such stacks' channels, HSE06 gave a value for 43, and was 0.13 eV off on average (7% of the gap). That missed our marks, but beat predicting no change between like cases. Against 24 measured levels of transition metals placed likewise, HSE06 was 0.18 eV off on average (13% of the gap). That passed our check. Against 9 measured levels in insulators, which are less surely assigned, HSE06 gave a value for 7, and was 0.54 eV off on average (8% of the insulator's calculated gap), mostly too low. That missed our marks, but beat predicting no change between like cases. Against 36 measured valence offsets at insulators, HSE06 was 0.73 eV off on average (36% of their size), mostly too low. That missed our marks, but beat predicting no change between like cases. HSE06's isotropic hyperfine couplings were a median of 22% from 9 measured ones. That missed our marks, but beat predicting no change between like cases. A 4×4 k-mesh moved r²SCAN's formation energies of seven defects by up to 0.03 eV (about 1%) in a stack on Si that is 12 Å wide, and a Si vacancy's by 0.18 eV (about 5%) in one of 11 Å. The search for forms had one round unless the method says two, and it can miss a lower one, above all in a glass. After one round, a harder search put some charge over 0.1 eV lower in r²SCAN in 18 of 70 random defects, by 0.55 eV on average (19% of those formation energies) and up to 1.3. After two, a third round did so in 8 of 50 others, by 0.47 eV on average (23% of those formation energies) and up to 1.0. A state with fewer than two unpaired electrons had our DFT code's light search for lower electronic states, and its standard one lowered none of 180 such states. In 139 defects, VASP's r²SCAN levels on the same structures differed by 0.02 eV on average (0.8% of the first layer's HSE06 gap).", "notes": ["In HSE06's charge 0 the H is no atom or hydride, but still a proton on an anion, and each electron beyond charge +1 lies on the stack's own atoms beside it.", "The defect may have further levels in its own layer's wider gap, since a charge whose orbital lies in the bands of GaN can't be kept on it here.", "In charge +1 it lies 1.6 Å into the amorphous SiO₂ from interface 1, GaN(1-100) under SiO₂.", "At a level outside the gap of GaN, one of the two charges would in time give its carrier to those bands. It stays at the defect here, since this thin cell's gap is wider or its own atoms hold it."], "conventions": "Edges, levels and orbitals count from each functional's own valence edge of GaN, where that layer comes nearest to the defect. A formation energy has the Fermi level there, and exchanges atoms with H₂ molecules. Atoms keep their numbers in the clean stack. The near atoms' places count from the defect's centre, with z across the layers. Each is at its periodic image nearest that, so a bond may cross the cell's edge. An IAO charge is an atom's charge in our DFT code's intrinsic atomic orbitals. A distortion includes any shift of whole layers against each other, which so small a cell can exaggerate.", "band_edges_eV": {"HSE06": {"GaN": {"valence": 0.0, "conduction": 3.21}, "amorphous SiO₂": {"valence": -0.9, "conduction": 6.58}}, "HISS": {"GaN": {"valence": 0.0, "conduction": 4.06}, "amorphous SiO₂": {"valence": -1.16, "conduction": 7.39}}, "TASK": {"GaN": {"valence": 0.0, "conduction": 3.11}, "amorphous SiO₂": {"valence": -0.75, "conduction": 7.75}}, "r²SCAN": {"GaN": {"valence": 0.0, "conduction": 2.36}, "amorphous SiO₂": {"valence": -0.62, "conduction": 5.75}}, "G₀W₀ from HSE06, in the bulk crystal, on HSE06's scale, with no like correction to the defect's levels": {"known_error": "G₀W₀'s edges aren't shown to be better than the hybrids'. It has no vertex terms or vibrations, its gap of Si is 1.41 eV, or 26% over the 1.12 measured at room temperature, and a start from r²SCAN made seven crystals' gaps 6 to 15% narrower.", "GaN": {"valence": -0.8, "conduction": 3.11}}}, "lowest held charges as the Fermi level rises through the gap of GaN": {"HSE06": ["+1", "−1"], "HISS": ["+1", "−1"], "TASK": ["+1", "−1"], "r²SCAN": ["+1", "−1"]}, "charge_transition_levels": [{"charges": "+1/0", "eV": {"HSE06": 3.47, "HISS": 3.71, "TASK": 2.98, "r²SCAN": 2.82}, "against GaN": {"over the conduction edge": ["HSE06", "r²SCAN"], "in the gap": ["HISS", "TASK"]}, "in_HSE06": {"both_charges_can_be_the_lowest": false, "mass_weighted_distortion_angstrom_root_u": 10.5, "note": "The two charges differ in their bonds, so the distortion and any relaxation energy include that rebonding, which may have a barrier.", "from the edges of GaN, eV": {"over_valence": 3.47, "under_conduction": -0.26}, "from the edges of amorphous SiO₂, eV": {"over_valence": 4.37, "under_conduction": 3.1}, "at the fixed atoms of charge 0": {"vertical_level_eV": 0.46, "relaxation_energy_eV": 3.01}, "eV in a cell of twice the area": 3.46}}, {"charges": "+1/−1", "eV": {"HSE06": 2.97, "HISS": 3.26, "TASK": 2.45, "r²SCAN": 2.34}, "against GaN": {"in the gap": ["HSE06", "HISS", "TASK", "r²SCAN"]}, "in_HSE06": {"both_charges_can_be_the_lowest": true, "mass_weighted_distortion_angstrom_root_u": 11.6, "note": "The two charges differ in their bonds, so the distortion and any relaxation energy include that rebonding, which may have a barrier.", "from the edges of GaN, eV": {"over_valence": 2.97, "under_conduction": 0.24}, "from the edges of amorphous SiO₂, eV": {"over_valence": 3.86, "under_conduction": 3.61}, "eV in a cell of twice the area": 2.96}}, {"charges": "0/−1", "eV": {"HSE06": 2.47, "HISS": 2.81, "TASK": 1.92, "r²SCAN": 1.87}, "against GaN": {"in the gap": ["HSE06", "HISS", "TASK", "r²SCAN"]}, "in_HSE06": {"both_charges_can_be_the_lowest": false, "mass_weighted_distortion_angstrom_root_u": 2.9, "note": "The two charges differ in their bonds, so the distortion and any relaxation energy include that rebonding, which may have a barrier.", "from the edges of GaN, eV": {"over_valence": 2.47, "under_conduction": 0.74}, "from the edges of amorphous SiO₂, eV": {"over_valence": 3.36, "under_conduction": 4.11}, "at the fixed atoms of charge −1": {"vertical_level_eV": 1.05, "relaxation_energy_eV": 1.41}, "eV in a cell of twice the area": 2.46}}], "U = E(q+1) + E(q−1) − 2E(q), in eV, by q": {"0": {"HSE06": -1.01, "HISS": -0.9, "TASK": -1.06, "r²SCAN": -0.94}}, "charge_states": [{"charge": "+1", "formation_energy_eV": {"HSE06": -2.66, "HISS": -3.09, "r²SCAN": -2.0}, "in_HSE06": {"net_spin_moment_mu_B": 0, "atoms": [{"atom": "H270", "bonds_angstrom": {"O260": 1.007}, "iao_charge": 0.41}], "new_bonds_angstrom": {"O260–H270": 1.01}, "largest_move_of_a_host_atom_angstrom": {"within 5 Å": 0.15, "beyond": 0.1}, "included_correction_for_periodic_images_eV": 0.15, "near_atoms_angstrom": {"N155": [0.11, -0.18, -0.38], "Si169": [0.65, -0.06, 1.38], "Ga131": [-1.61, 0.49, -1.5], "Ga153": [-0.01, -2.09, -0.93], "Ga137": [1.6, 0.5, -1.65], "O258": [-0.08, -1.21, 2.31], "O222": [0.61, 1.34, 2.19], "O221": [2.23, -0.43, 1.47], "H161": [-0.09, 2.84, 0.72], "H270": [-0.17, -2.51, 1.51], "O260": [-0.15, -3.09, 0.68], "Ga149": [-0.03, 3.08, -0.78], "N148": [-3.24, -0.2, -0.59], "N139": [1.53, 2.44, -1.76], "N132": [-1.61, 2.41, -1.72], "N156": [3.25, -0.19, -0.87], "Si182": [3.39, 0.45, 0.77]}}, "change of HSE06's formation energy in a cell of twice the area, eV": 0.0, "higher_forms_without_the_electronic_search": {"r²SCAN": [{"eV_higher": 0.36, "net_spin_moment_mu_B": 0, "new_bonds_angstrom": {"O266–H270": 1.0}}, {"eV_higher": 0.9, "net_spin_moment_mu_B": 0, "new_bonds_angstrom": {"N155–H270": 1.02, "Si169–O235": 1.8}, "broken_bonds_angstrom": {"N155–Si169": 3.71}}]}}, {"charge": "0", "formation_energy_eV": {"HSE06": 0.81, "HISS": 0.62, "r²SCAN": 0.81}, "in_HSE06": {"net_spin_moment_mu_B": 1, "atoms": [{"atom": "H270", "bonds_angstrom": {"N155": 1.043}, "iao_charge": 0.24}, {"atom": "Si169", "bonds_angstrom": {"O258": 1.602, "O221": 1.611, "O222": 1.617}, "bond_angles_degrees": [105.5, 108.7, 116.4], "iao_charge": 1.43, "iao_charge_in_the_clean_stack": 1.72}, {"atom": "N155", "bonds_angstrom": {"H270": 1.043, "Ga153": 1.931, "Ga131": 1.932, "Ga137": 1.945}, "bond_angles_degrees": [105.2, 105.4, 107.0, 111.3, 112.6, 114.6], "iao_charge": -0.83, "iao_charge_in_the_clean_stack": -0.88}], "new_bonds_angstrom": {"N155–H270": 1.04}, "broken_bonds_angstrom": {"N155–Si169": 3.12}, "largest_move_of_a_host_atom_angstrom": {"within 5 Å": 0.65, "beyond": 0.48}, "hirshfeld_spins": {"Si169": 0.51, "N155": 0.1, "H270": 0.09, "O221": 0.08}, "hyperfine_couplings_MHz": [{"atom": "Si169", "isotope": "Si-29", "isotropic": -882.4, "principal_values": [-993.7, -826.9, -826.5]}, {"atom": "O258", "isotope": "O-17", "isotropic": -71.9, "principal_values": [-89.0, -63.8, -63.0]}, {"atom": "O222", "isotope": "O-17", "isotropic": -72.6, "principal_values": [-86.7, -65.9, -65.1]}, {"atom": "H270", "isotope": "H-1", "isotropic": -44.0, "principal_values": [-78.0, -74.8, 20.6]}], "localised_orbitals": [{"eV": 1.23, "spin": "up", "filling": 1.0, "share_on_the_near_atoms": 0.93, "largest_shares": {"Si169": 0.36, "H270": 0.21, "O221": 0.09, "N155": 0.09}}], "included_correction_for_periodic_images_eV": 0.0, "near_atoms_angstrom": {"H270": [0.0, 0.0, 0.0], "N155": [-0.03, -0.27, -1.01], "Si169": [0.92, -0.01, 1.95], "Ga153": [-0.06, -2.2, -1.02], "Ga137": [1.59, 0.47, -1.79], "Ga131": [-1.67, 0.46, -1.73], "H161": [-0.06, 2.56, 0.66], "O221": [2.44, -0.45, 1.67], "O258": [0.19, -1.15, 2.8], "O260": [-0.14, -3.03, 0.57], "Ga149": [-0.05, 3.02, -0.81], "O222": [1.02, 1.45, 2.64], "N148": [-3.23, -0.24, -0.65], "N156": [3.21, -0.23, -0.87], "N139": [1.54, 2.41, -1.81], "N132": [-1.64, 2.39, -1.8], "Si182": [3.44, 0.43, 0.77]}}, "change of HSE06's formation energy in a cell of twice the area, eV": -0.01}, {"charge": "−1", "formation_energy_eV": {"HSE06": 3.28, "HISS": 3.43, "r²SCAN": 2.69}, "in_HSE06": {"net_spin_moment_mu_B": 0, "atoms": [{"atom": "H270", "bonds_angstrom": {"Si169": 1.438}, "iao_charge": -0.15}, {"atom": "N155", "bonds_angstrom": {"Ga153": 1.837, "Ga131": 1.84, "Ga137": 1.842}, "bond_angles_degrees": [113.4, 116.2, 117.2], "iao_charge": -0.94, "iao_charge_in_the_clean_stack": -0.88}, {"atom": "Si169", "bonds_angstrom": {"H270": 1.438, "O258": 1.612, "O221": 1.613, "O222": 1.628}, "bond_angles_degrees": [102.3, 104.7, 106.5, 108.6, 115.2, 119.9], "iao_charge": 1.55, "iao_charge_in_the_clean_stack": 1.72}], "new_bonds_angstrom": {"Si169–H270": 1.44}, "broken_bonds_angstrom": {"N155–Si169": 3.19}, "largest_move_of_a_host_atom_angstrom": {"within 5 Å": 0.74, "beyond": 0.56}, "localised_orbitals": [{"eV": 1.4, "spin": "both", "filling": 1.0, "share_on_the_near_atoms": 0.81, "largest_shares": {"N155": 0.59}}], "included_correction_for_periodic_images_eV": 0.09, "near_atoms_angstrom": {"H270": [-0.25, 0.34, 0.99], "N155": [-0.01, -0.3, -1.14], "Si169": [0.79, 0.03, 1.94], "Ga153": [-0.05, -2.13, -1.02], "Ga131": [-1.61, 0.43, -1.7], "Ga137": [1.53, 0.44, -1.81], "O221": [2.23, -0.46, 1.42], "H161": [-0.04, 2.64, 0.67], "O260": [-0.15, -3.03, 0.55], "Ga149": [-0.04, 3.0, -0.82], "O258": [0.27, -1.17, 2.88], "O222": [1.14, 1.41, 2.71], "N148": [-3.24, -0.25, -0.65], "N156": [3.22, -0.23, -0.95], "N139": [1.54, 2.4, -1.84], "N132": [-1.64, 2.38, -1.8], "Si182": [3.36, 0.41, 0.68]}}, "change of HSE06's formation energy in a cell of twice the area, eV": -0.02, "higher_forms_without_the_electronic_search": {"r²SCAN": [{"eV_higher": 1.04, "net_spin_moment_mu_B": 0, "new_bonds_angstrom": {"Si172–H270": 1.47}, "broken_bonds_angstrom": {"N151–Si172": 2.99}}, {"eV_higher": 1.22, "net_spin_moment_mu_B": 0, "new_bonds_angstrom": {"Si183–H270": 1.46}, "broken_bonds_angstrom": {"N148–Si183": 2.83}}, {"eV_higher": 1.61, "net_spin_moment_mu_B": 0, "new_bonds_angstrom": {"Ga147–H270": 1.71, "Ga153–H270": 1.81}}, {"eV_higher": 2.17, "net_spin_moment_mu_B": 0, "new_bonds_angstrom": {"Si168–H270": 1.5}}]}}], "agreement_of_the_functionals": {"formation_energies_of_one_sign": "3 of 3"}, "run_times": ["r²SCAN relaxation in our DFT code, 23 runs (269 to 270 atoms): 61 to 905 s each on 16 vCPUs (AMD EPYC, Intel Xeon, Intel Xeon 6975P-C).", "search of the defect's forms with the learned potential PET-MAD, 2 runs (270 atoms): 348 to 480 s each on 16 vCPUs (AMD EPYC, Intel Xeon).", "r²SCAN single point with a search for lower states in our DFT code, 4 runs (269 to 270 atoms): 144 to 371 s each on 16 vCPUs (AMD EPYC).", "r²SCAN rough single points on the proposed forms in our DFT code, 6 runs (270 atoms): 42 to 331 s each on 16 vCPUs (AMD EPYC, Intel Xeon, Intel Xeon 6975P-C, Intel Xeon Platinum 8488C).", "relaxations with a learned potential, and not DFT, 6 runs (270 atoms): 7 to 19 s each on one shared H100.", "HSE06 relaxation in our DFT code (269 atoms): 459 s on 16 vCPUs (AMD EPYC).", "HSE06 single point with a search for lower states in our DFT code (269 atoms): 43 s on one H200.", "HSE06 relaxation in our DFT code, 5 runs (270 to 539 atoms): 17 to 96 s each on one H100.", "HSE06 relaxation in our DFT code (270 atoms): 507 s on 32 vCPUs (Intel Xeon).", "HSE06 single point with a search for lower states in our DFT code, 5 runs (270 atoms): 858 to 2,248 s each on 32 vCPUs (AMD EPYC, Intel Xeon).", "HISS single point with a search for lower states in our DFT code, 3 runs (270 atoms): 975 to 2,136 s each on 32 vCPUs (AMD EPYC, Intel Xeon).", "HISS single point with a search for lower states in our DFT code (269 atoms): 66 s on one H200.", "TASK single point with a search for lower states in our DFT code, 4 runs (269 to 270 atoms): 142 to 242 s each on 16 vCPUs (AMD EPYC).", "HSE06 relaxation in our DFT code (538 atoms): 42 s on one H200."]}